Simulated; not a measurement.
{"formula": "CsAlH4", "space_group": "Pnma", "property": "elastic stiffness", "method": {"name": "r²SCAN, from the stresses under strains of about 1% with the atoms relaxed, at 0 K", "program": "dft", "known_error": "In our tests of r²SCAN on semiconductors and insulators without moments, the bulk modulus was typically 6% from the measured one (167 crystals), and the shear modulus 4%, mostly too high (57)."}, "notes": ["The constants are the independent ones, in Voigt's notation, with x along a and y in the plane of a and b.", "The first three moduli are a polycrystal's, as Hill's means of Reuss's and Voigt's bounds, and they give the sound speeds and the Debye temperature. The hydrostatic bulk modulus is a single crystal's, in the limit of zero pressure. The minimum conductivity is Cahill's estimate of what vibrations alone would carry in the same solid fully disordered, at high temperature, and isn't the crystal's.", "An elastically stable crystal can still have unstable vibrations.", "The remaining notes are on the crystal's structure and ground state.", "The gap in r²SCAN is typically 20 to 30% too narrow, by our tests."], "values": {"bulk_modulus_GPa": 9.8, "shear_modulus_GPa": 4.6, "young_modulus_GPa": 12.0, "poisson_ratio": 0.3, "elastically_stable": true, "elastic_constants_GPa": {"C11": 16.0, "C12": 11.2, "C13": 4.0, "C22": 15.1, "C23": 4.1, "C33": 19.1, "C44": 2.8, "C55": 5.3, "C66": 7.8}, "density_g_per_cm3": 2.3, "hydrostatic_bulk_modulus_GPa": 9.8, "bulk_modulus_bounds_GPa": [9.8, 9.8], "shear_modulus_bounds_GPa": [4.0, 5.2], "universal_anisotropy_index": 1.6, "bulk_over_shear_modulus": 2.13, "young_moduli_along_x_y_z_GPa": [7.6, 7.2, 17.9], "linear_compressibilities_along_x_y_z_per_TPa": [28.7, 34.3, 39.0], "longitudinal_sound_speed_km_per_s": 2.63, "transverse_sound_speed_km_per_s": 1.41, "mean_sound_speed_km_per_s": 1.58, "debye_temperature_K": 174, "minimum_lattice_thermal_conductivity_W_per_m_K": 0.42}, "structure": {"cell": {"a": 9.949, "b": 6.029, "c": 7.882}, "sites": [["Cs", "4c", 0.1809, 0.25, 0.1621], ["Al", "4c", 0.065, 0.25, 0.6847], ["H", "4c", 0.1902, 0.25, 0.5521], ["H", "4c", 0.4194, 0.25, 0.9088], ["H", "8d", 0.0785, 0.0324, 0.8064]], "relaxed_in": "r²SCAN", "starting_structure": "a calculated one from the Materials Cloud three-dimensional crystals database, as copied in the data set Massive Atomic Diversity"}, "ground_state": {"method": "r²SCAN", "program": "dft", "energy_above_hull_meV_per_atom": 0, "magnetic_order": "none"}, "run_times": {"this_property": ["r²SCAN relaxation in a fixed cell for the elastic constants, 7 runs (24 atoms, 54 k-points): from 8 s (2 steps) to 19 s (5 steps) on 16 vCPUs (AMD EPYC), summing to 1.7 min."]}}